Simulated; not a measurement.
{"formula": "MgFe2O4", "space_group": "Imma", "property": "the elastic constants, and the bulk, shear and Young's moduli", "method": {"name": "small strains, starting from the crystal as relaxed in PBE+U (U = 3.5 eV on Fe)", "program": "our DFT code", "run_in": "PBE+U", "as_run": ["Our DFT code strained the relaxed crystal, in PBE+U."], "by_quantity": ["elastic constant C₁₁, elastic constant C₁₂, elastic constant C₁₃, elastic constant C₃₃, elastic constant C₄₄, elastic constant C₆₆: PBE+U; in the model cell's axes, which needn't be the real crystal's"], "in_general": "The cell is strained slightly along each independent direction, its atoms are relaxed, and the elastic constants are read from the stresses, in the ground state's own method and magnetic order. The moduli are Hill's means for a dense polycrystal at 0 K. They say how a perfect crystal gives at first, and nothing of when it yields or breaks. Our DFT code, VASP or ABINIT gives the forces and stresses, and our own scripts fit the constants to them. Outside our DFT code they also relax the atoms, and they correct VASP's stress for its cutoff.", "caveats": ["The real crystal is a cubic spinel that is mostly inverse, with Mg and Fe mixed on the octahedral sites. This is an ordered model of the wholly inverse one, in Imma, whose a and b axes lie at 45° to the cube's."]}, "notes": ["Our DFT code strained the relaxed crystal, in PBE+U."], "structure": {"cell": {"a": 5.989, "b": 5.995, "c": 8.446}, "sites": [["Mg", "4a", 0, 0, 0], ["Fe", "4c", 0.25, 0.25, 0.25], ["Fe", "4e", 0, 0.25, 0.619], ["O", "8h", 0, 0.0126, 0.2487], ["O", "8i", 0.2407, 0.25, 0.0119]], "relaxed_in": "PBE+U (U = 3.5 eV on Fe)", "starting_structure": "a guess, made by putting its elements into the structure of NiFe2O4 from the Materials Project"}, "values": {"bulk_modulus_in_GPa": 162, "shear_modulus_in_GPa": 75, "Young's_modulus_in_GPa": 194}, "notes_on_the_results": {"notes": ["Elastic constants in GPa (atoms relaxed under strains of about 1%, x along a and y in the plane of a and b): C₁₁ = 272, C₁₂ = 92.7, C₁₃ = 121, C₂₂ = 267, C₂₃ = 127, C₃₃ = 240, C₄₄ = 88.9, C₅₅ = 90.4, C₆₆ = 56.9.", "A polycrystal, by Hill's mean: bulk modulus 162 GPa, shear modulus 74.7 GPa, Young's modulus 194 GPa, Poisson's ratio 0.30."]}, "run_times": {"this_calculation": ["Our DFT code, PBE+U relaxation in a fixed cell for the elastic constants, 7 runs (14 atoms, 5×5×5 k-mesh, spin-polarised): from 10 s (3 steps) to 34 s (4 steps) on 16 vCPUs, summing to 1.9 min."]}}